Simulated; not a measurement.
{"formula": "Mg2SnBr6", "space_group": "P-31m", "property": "orbital make-up of the electronic states", "method": {"name": "r²SCAN+rVV10, with Löwdin's projections of the states", "program": "our DFT code", "known_error": "In our tests on 61 crystals, our DFT code and VASP agreed within 0.05 eV on a centre and 1 point on a share nine times in ten, but another choice of orbitals often changes a share by 10 to 60% of itself, and typically moves a centre by 0.1 eV, or by 0.3 for an early metal's d and 0.7 for a metal's p."}, "notes": ["Our DFT code projects the states on free atoms' orbitals, made orthogonal by Löwdin's method, and our own script averages over energy, so counts and shares are approximate.", "A shell's centre is the mean energy of the middle 80% of its filled states, over all its element's atoms, and its marks are the means around their 10% and 90% points. Its count includes its share of the bonds, so a formally empty shell has one too.", "Energies are from the valence-band top, and states are counted down to −17 eV. A shell may have gaps between its marks, so its centre is a mean and needn't be a level. Weight in a distant band can pull a mark far out, and the centre too.", "The shares of the highest filled and the lowest empty state are means over any states that are degenerate with them. Those within 0.3 eV can differ, since a flatter band nearby can outweigh that state.", "The rest of the states lies in shells that aren't named, such as most elements' outer s, or in no orbital, as between the atoms. Most metals' empty p shells aren't projected on, so their neighbours' counts and shares take in part of that weight.", "These states are calculated without spin–orbit coupling, which would split Br 4p and Sn 5p.", "The remaining notes are on the crystal's structure and ground state.", "The gap of a halide in r²SCAN+rVV10 is typically 25 to 35% too narrow, by our tests."], "structure": {"cell": {"a": 6.93, "c": 6.344}, "sites": [["Mg", "2c", "1/3", "2/3", 0], ["Sn", "1a", 0, 0, 0], ["Br", "6k", 0.3642, 0, 0.243]], "relaxed_in": "r²SCAN+rVV10", "starting_structure": "a calculated one from the Alexandria database"}, "values": {"filled_shells": {"Sn 5s": {"electrons_per_atom": 2.0, "centre_eV": -5.03, "lower_mark_eV": -7.3, "upper_mark_eV": -0.3}, "Sn 5p": {"electrons_per_atom": 1.5, "centre_eV": null, "lower_mark_eV": null, "upper_mark_eV": -2.5}, "Br 4p": {"electrons_per_atom": 5.6, "centre_eV": -2.73, "lower_mark_eV": -4.3, "upper_mark_eV": -1.6}}, "shares_within_0.3_eV_of_the_valence_band_top_percent": {"Br 4p": 70, "Sn 5s": 28, "the rest": 2}, "shares_within_0.3_eV_of_the_conduction_band_bottom_percent": {"Sn 5p": 72, "Br 4p": 16, "the rest": 12}, "shares_of_the_highest_filled_state_percent": {"Br 4p": 70, "Sn 5s": 28, "the rest": 2}, "shares_of_the_lowest_empty_state_percent": {"Sn 5p": 72, "Br 4p": 14, "the rest": 13}}, "ground_state": {"method": "r²SCAN+rVV10", "program": "our DFT code", "energy_above_hull_meV_per_atom": 35, "magnetic_order": "none"}, "notes_on_the_results": {"notes": ["Part of Sn 5p lies far down, among the s bands, which pull its lower mark down to −14.9 eV, and can pull its centre too, which comes out at −4.74 eV, so neither is given as a value."]}, "run_times": {"this_property": ["Our DFT code, r²SCAN+rVV10 single point with density of states (9 atoms, 4×4×4 k-mesh, 9×9×9 k-mesh for the density of states): 15 s on 16 vCPUs (Intel Xeon)."]}}